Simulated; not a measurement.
{"formula": "Au7Zn2Al2", "space_group": "Imm2", "property": "Bader charges", "method": {"name": "r²SCAN, with Bader's analysis of the density", "program": "our DFT code", "known_error": "In our tests on over 100 crystals, our DFT code's and VASP's mean charges of an element differed by 0.01 e in the median, and by about 0.3 e at most, in perchlorates, where our DFT code's match a calculation with all the electrons."}, "notes": ["Sites are numbered by element in the order of the structure's list, and are given only where an element's atoms differ by 0.05 e or more.", "A Bader charge is not an oxidation state: in a salt it's usually smaller, and in an alloy it also counts how the atoms share the space.", "Our own script averages the atoms' charges, and gives any maximum of the density on a bond between two like atoms of a non-metal or metalloid to those atoms.", "Electrons between the atoms, as in an electride, count as an atom's unless the density has a maximum there.", "The values leave out spin–orbit coupling."], "values": {"mean_charges_e": {"Au": -0.72, "Zn": 0.59, "Al": 1.91}, "charges_of_unlike_sites_e": {"Au1": -0.66, "Au2": -0.45, "Au3": -0.83, "Au4": -0.89, "Zn1": 0.51, "Zn2": 0.67}, "mean_basin_volumes_Å3": {"Au": 20.9, "Zn": 11.6, "Al": 6.5}}, "structure": {"cell": {"a": 4.285, "b": 12.049, "c": 7.065}, "sites": [["Au", "2a", 0, 0, 0], ["Au", "4d", 0, 0.1354, 0.3407], ["Au", "4d", 0, 0.3417, 0.5535], ["Au", "4d", 0, 0.3527, 0.1313], ["Zn", "2a", 0, 0, 0.6365], ["Zn", "2b", 0, 0.5, 0.8306], ["Al", "4d", 0, 0.2021, 0.8438]], "relaxed_in": "r²SCAN", "starting_structure": "a calculated one from the Alexandria database"}, "ground_state": {"method": "r²SCAN", "program": "our DFT code", "energy_above_hull_meV_per_atom": 37, "magnetic_order": "none"}, "run_times": {"this_property": ["Our DFT code, r²SCAN single point with Bader charges (11 atoms, 480 k-points): 67 s on 4 vCPUs (AMD EPYC)."]}}